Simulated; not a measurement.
{"formula": "Zn2P3Cl", "space_group": "C2/c", "property": "relaxed structure and formation energy", "method": {"name": "r²SCAN", "program": "dft", "known_error": "On compounds other than oxides and halides in our tests, it missed measured formation enthalpies by 0.06 eV per atom and volumes by 1.6% on average. Its competing phases and elements may have used any of our builds. Put on one zero, their energies agreed within 0.13 meV per atom in nine of ten, but about one magnetic run in fifty ended in another state."}, "notes": ["A learned potential took the relaxation's first steps, and DFT finished it. No distortion of lower symmetry was looked for, except any that an order of spins or orbitals brings, so the crystal may be unstable against one.", "The hull is built from a list of measured and predicted phases of these elements, in the same method. Most of those were relaxed by a learned potential and then loosely by DFT, which in a few left the potential's cell as it was.", "A label such as P1 counts that element's sites, in the structure's order.", "The formation energy is relative to hcp Zn, black P (measured enthalpies usually start from red P or else from white P, which lies higher) and Cl₂ molecules.", "Our list of phases has no other structure of this formula, so none was compared.", "The gap in r²SCAN is typically 20 to 30% too narrow, by our tests."], "values": {"formation_energy_eV_per_atom": -0.55, "energy_above_hull_meV_per_atom": 44, "cohesive_energy_eV_per_atom": 2.95, "band_gap_eV": 1.95, "gap_is_direct": false, "least_direct_gap_eV": 2.22, "density_g_per_cm3": 3.71, "volume_Å3_per_atom": 19.32, "magnetic_order": "none", "dimensions_of_bonding": 3, "is_polar": false, "nearest_neighbours_Å": {"P–P": 2.19, "Zn–P": 2.35, "Zn–Cl": 2.43}, "neighbours": {"Zn": "3 P (1 at 2.35, 1 at 2.40 and 1 at 2.42 Å) and 1 Cl at 2.43 Å [ZnP₃Cl, with angles of 93 to 141°]", "P1": "2 P at 2.21 Å and 2 Zn at 2.35 Å", "P2": "2 P at 2.19 and 2.21 Å and 2 Zn at 2.40 and 2.42 Å", "Cl": "2 Zn at 2.43 Å (91° apart)"}, "shortest_distances_of_other_pairs_Å": {"Zn–Zn": 3.47}, "lowest_mixture_of_other_formulas": [{"formula": "ZnP2", "space_group": "P4_32_12", "share_of_atoms": 0.75, "formation_energy_eV_per_atom": -0.331, "structure_is_from": "the Materials Project"}, {"formula": "ZnCl2", "space_group": "I-42d", "share_of_atoms": 0.25, "formation_energy_eV_per_atom": -1.381, "structure_is_from": "the Materials Project"}], "energy_above_that_mixture_meV_per_atom": 44}, "structure": {"cell": {"a": 7.458, "b": 8.679, "c": 7.268, "beta": 99.66}, "sites": [["Zn", "8f", 0.2352, 0.1457, 0.273], ["P", "4e", 0, 0.787, 0.25], ["P", "8f", 0.126, 0.0464, 0.9636], ["Cl", "4e", 0, 0.3424, 0.25]], "relaxed_in": "r²SCAN", "before_relaxation": {"source": "a calculated one from the Alexandria database", "space_group": "C2/c", "cell": {"a": 7.528, "b": 8.755, "c": 7.326, "beta": 99.67}, "sites": [["Zn", "8f", 0.2345, 0.1468, 0.273], ["P", "4e", 0, 0.7884, 0.25], ["P", "8f", 0.1252, 0.0461, 0.9634], ["Cl", "4e", 0, 0.3432, 0.25]]}}, "notes_on_the_results": {"notes": ["Through its 3 P and 1 Cl, Zn shares corners with 4 Zn (Zn–Cl/P–Zn 91 to 134°).", "The relaxed crystal is itself among the listed phases, one built by analogy with a form of Cd₂P₃Cl.", "No moments survive from a start with parallel spins.", "The band gap is indirect, from a point near k = (0.76, 0, −0.23) to a point near k = (0, 0.64, 0). The least direct gap lies at the zone-boundary point k = (0, 1, 0). Here k is in the reciprocal axes of the conventional cell."]}, "run_times": {"relaxation_and_ground_state": ["The learned potential PET-MAD, first guess at the structure, which DFT may not use (12 atoms): 12 s on 4 vCPUs (Intel Xeon).", "r²SCAN single point, 2 runs (12 atoms): 15 s (180 k-points) and 18 s (45 k-points, spin-polarised) on 4 vCPUs (Intel Xeon).", "r²SCAN relaxation (12 atoms, 45 k-points, 6 steps): 12 s on 4 vCPUs (Intel Xeon).", "r²SCAN single point with band energies (12 atoms, 45 k-points, bands at 108 k-points): 8 s on 16 vCPUs (Intel Xeon).", "r²SCAN single point with band energies (12 atoms, 45 k-points, bands at 33 k-points): 11 s on 4 vCPUs (Intel Xeon).", "Together these used 6.7 vCPU-minutes."]}}